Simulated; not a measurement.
{"formula": "HfVAu4", "space_group": "P4/mmm", "property": "altermagnetism and spin splitting", "method": {"name": "r²SCAN", "program": "dft", "known_error": "Its classing of a given order agreed with a second analysis for all 137 antiferromagnets in our tests, so it is as sure as the calculated order and structure."}, "notes": ["In the calculated order, spins are opposed in half of the V–V pairs at 3.50 Å and in all at 4.95 Å. The real crystal's pattern can be another.", "The values leave out spin–orbit coupling.", "The remaining notes are on the crystal's structure and ground state.", "r²SCAN can give a metal moments that are too large, or that the real one lacks, and can choose the wrong order."], "caution": "The crystal's structure or ground state is in some doubt; see the notes after the results.", "structure": {"cell": {"a": 3.503, "c": 8.607}, "sites": [["Hf", "1a", 0, 0, 0], ["V", "1d", 0.5, 0.5, 0.5], ["Au", "2g", 0, 0, 0.3389], ["Au", "2h", 0.5, 0.5, 0.1696]], "relaxed_in": "r²SCAN", "starting_structure": "a calculated one from the Open Quantum Materials Database"}, "values": {"is_altermagnet": false, "largest_spin_moment_within_a_sphere_μB": 2.27}, "ground_state": {"method": "r²SCAN", "program": "dft", "energy_above_hull_meV_per_atom": 8, "magnetic_order": "antiferromagnetic"}, "notes_on_the_results": {"notes": ["It isn't an altermagnet, since a translation takes one spin's atoms to the other's, which makes the two spins' bands the same at every k-point. None of the orders that were searched is one.", "The remaining notes are on the crystal's structure and ground state.", "In its magnetic order, a distortion strains the crystal by up to 0.9%, which is averaged out in the structure that is given."]}}